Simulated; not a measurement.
{"formula": "AgAuBr2", "space_group": "C2/m", "property": "orbital make-up of the electronic states", "method": {"name": "r²SCAN+rVV10, with Löwdin's projections of the states", "program": "our DFT code", "known_error": "In our tests on 61 crystals, our DFT code and VASP agreed within 0.05 eV on a centre and 1 point on a share nine times in ten, but another choice of orbitals often changes a share by 10 to 60% of itself, and typically moves a centre by 0.1 eV, or by 0.3 for an early metal's d and 0.7 for a metal's p."}, "notes": ["Our DFT code projects the states on free atoms' orbitals, made orthogonal by Löwdin's method, and our own script averages over energy, so counts and shares are approximate.", "A shell's centre is the mean energy of the middle 80% of its filled states, over all its element's atoms, and its marks are the means around their 10% and 90% points. Its count includes its share of the bonds, so a formally empty shell has one too.", "Energies are from the valence-band top, and states are counted down to −12 eV, or −17 for Br 4p. A shell may have gaps between its marks, so its centre is a mean and needn't be a level. Weight in a distant band can pull a mark far out, and the centre too.", "The shares of the highest filled and the lowest empty state are means over any states that are degenerate with them. Those within 0.3 eV can differ, since a flatter band nearby can outweigh that state.", "These states are calculated without spin–orbit coupling, which would split Au 5d and Br 4p.", "The remaining notes are on the crystal's structure and ground state.", "r²SCAN+rVV10 puts Cu's and Ag's filled d levels too high, so such a compound's gap is typically 1 to 2 eV too narrow, and can close.", "With spin–orbit coupling a gap in r²SCAN+rVV10 is usually too narrow, so it needn't be nearer the real one than the gap without."], "caution": "Some of these results are doubtful; see the notes after them.", "values": {"filled_shells": {"Ag 4d": {"electrons_per_atom": 9.9, "centre_eV": -2.93, "lower_mark_eV": -4.2, "upper_mark_eV": -1.4}, "Au 5d": {"electrons_per_atom": 9.6, "centre_eV": -3.21, "lower_mark_eV": -5.0, "upper_mark_eV": -1.4}, "Br 4p": {"electrons_per_atom": 5.4, "centre_eV": -2.71, "lower_mark_eV": -5.2, "upper_mark_eV": -0.6}}, "shares_within_0.3_eV_of_the_valence_band_top_percent": {"Br 4p": 62, "Ag 4d": 20, "Au 5d": 13, "the rest": 5}, "shares_within_0.3_eV_of_the_conduction_band_bottom_percent": {"Br 4p": 20, "Au 5d": 4, "Ag 4d": 2, "the rest": 75}, "shares_of_the_highest_filled_state_percent": {"Br 4p": 77, "Ag 4d": 15, "Au 5d": 8}, "shares_of_the_lowest_empty_state_percent": {"Br 4p": 35, "Au 5d": 18, "Ag 4d": 1, "the rest": 45}}, "structure": {"cell": {"a": 12.477, "b": 3.875, "c": 4.48, "beta": 94.15}, "sites": [["Ag", "2a", 0, 0, 0], ["Au", "2d", 0, 0.5, 0.5], ["Br", "4i", 0.3434, 0, 0.7906]], "relaxed_in": "r²SCAN+rVV10", "starting_structure": "a calculated one from the Alexandria database"}, "ground_state": {"method": "r²SCAN+rVV10", "program": "our DFT code", "energy_above_hull_meV_per_atom": 60, "magnetic_order": "none"}, "notes_on_the_results": {"notes": ["The rest of the states lies in shells that aren't named, such as most elements' outer s, or in no orbital, as between the atoms. At the conduction-band bottom it is so large that the named shells are a poor description. Most metals' empty p shells aren't projected on, so their neighbours' counts and shares take in part of that weight."]}, "run_times": {"this_property": ["Our DFT code, r²SCAN+rVV10 single point with density of states (4 atoms, 294 k-points, 2,925-point k-mesh for the density of states): 35 s on 16 vCPUs (Intel Xeon)."]}}